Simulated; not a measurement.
{"formula": "CaSi2O5", "space_group": "P-1", "property": "surface energy and band edges", "of": {"face": "(2 1 1)", "termination": "O, with O at 0.09 Å and O at 0.25 Å beneath it as cut"}, "method": {"name": "r²SCAN on a slab", "program": "dft"}, "notes": ["The cut breaks 7.3 Ca–O (2.36 to 2.56 Å) and 5.5 Si–O (1.69 to 1.84 Å) bonds per nm², for the two new faces together.", "The slab is bare and stoichiometric. A learned potential (PET-OMat) chose its cut and starting positions, from which r²SCAN relaxed it, with its middle held.", "The remaining notes are on the crystal's structure and ground state.", "The measured crystal that matches it was made under high pressure, and may be only metastable at normal pressure.", "The gap in r²SCAN is typically 20 to 30% too narrow, by our tests."], "caution": "Some of these results are doubtful; see the notes after them.", "structure": {"cell": {"a": 6.52, "b": 7.243, "c": 7.55, "alpha": 69.52, "beta": 81.62, "gamma": 84.79}, "sites": [["Ca", "2i", 0.113, 0.5291, 0.2134], ["Ca", "2i", 0.318, 0.9587, 0.3202], ["Si", "1a", 0, 0, 0], ["Si", "1h", 0.5, 0.5, 0.5], ["Si", "2i", 0.1581, 0.1841, 0.5785], ["Si", "2i", 0.3, 0.7468, 0.778], ["Si", "2i", 0.3739, 0.3015, 0.93], ["O", "2i", 0.025, 0.8477, 0.2417], ["O", "2i", 0.0696, 0.199, 0.387], ["O", "2i", 0.1204, 0.8054, 0.9339], ["O", "2i", 0.2167, 0.496, 0.9002], ["O", "2i", 0.2496, 0.3998, 0.5386], ["O", "2i", 0.2537, 0.1002, 0.9853], ["O", "2i", 0.3263, 0.9985, 0.6338], ["O", "2i", 0.3846, 0.6893, 0.5809], ["O", "2i", 0.4499, 0.6573, 0.2554], ["O", "2i", 0.4779, 0.2761, 0.1231]], "relaxed_in": "r²SCAN", "starting_structure": "a measured one from the Crystallography Open Database", "slab": {"atoms": 192, "thickness_A": 18.2, "surface_cell": {"a": 8.44, "b": 12.94, "gamma": 90.9}}}, "values": {"surface_energy_J_per_m2": null, "ionisation_energy_eV": null, "electron_affinity_eV": null}, "ground_state": {"method": "r²SCAN", "program": "dft", "energy_above_hull_meV_per_atom": 62, "magnetic_order": "none"}, "notes_on_the_results": {"notes": ["More than 3.5 Å below the face, neighbouring atoms move 0.5 Å against each other as the slab relaxes, so it may no longer be a piece of this crystal. So its figures are unreliable, and none is given as a value."], "on_the_method": {"known_error": "None applies, since it gives no value."}}, "run_times": {"this_property": ["The learned potential PET-OMat, first guess at the structure, which DFT may not use (32 atoms): 10 s on 4 vCPUs (Intel Xeon).", "The learned potential PET-OMat, screening and relaxations of candidate slabs, 6 runs: from 6.1 min (at most 128 atoms, 1 face) to 16 min (at most 128 atoms, 16 faces) on 16 vCPUs, summing to 54 min.", "r²SCAN relaxation in a fixed cell, 7 runs (cell with vacuum): from 25 s (64 atoms, 6 k-points, 6 steps) to 3.2 min (128 atoms, 4 k-points, 6 steps) on 16 vCPUs, summing to 9.2 min.", "r²SCAN single point, 2 runs: 15 s (32 atoms, 48 k-points) and 2.2 min (128 atoms, 6 k-points, cell with vacuum) on 4 vCPUs.", "r²SCAN single point, 19 runs: from 7 s (32 atoms, 36 k-points) to 5.7 min (96 atoms, 72 k-points, cell with vacuum) on 16 vCPUs (AMD EPYC), summing to 21 min.", "r²SCAN single point with band energies, 3 runs (cell with vacuum): from 61 s (96 atoms, 12 k-points, bands at 20 k-points) to 3.8 min (192 atoms, 6 k-points, bands at 17 k-points) on 16 vCPUs (AMD EPYC), summing to 6.5 min.", "r²SCAN single point with band energies, 2 runs (32 atoms, bands at 1 k-point): 13 s (18 k-points) and 14 s (24 k-points) on 4 vCPUs.", "HSE06 single point with band energies (32 atoms, 18 k-points, bands at 2 k-points): 30 s on 16 vCPUs (Intel Xeon).", "HSE06 single point, 2 runs (64 atoms, 4 k-points, cell with vacuum): 9.9 to 11 min each on 16 vCPUs (AMD EPYC).", "Together these used 30 vCPU-hours.", "These runs were for 6 cuts of its faces together."]}}